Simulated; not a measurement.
{"material": "Y(0001) on GaPO₄(01−12) (berlinite structure)", "family": "metal films on ceramics with which they would react", "design": {"metal": "Y(0001)", "substrate": "GaPO4(01-12)"}, "interface": "Y(0001) on GaPO₄(01−12) (berlinite structure)", "metal_structure": "hcp", "model": "A clean film on a clean face, at 0 K. It is strained to a common cell with at least six of its atoms to a layer, and never to a smaller one or a multiple of that, even where the two lattices match, so it usually meets the face at many different sites. The work of adhesion is the work to part them, or twice the metal's surface energy if that is less. The contact angle follows from it by the Young–Dupré equation.", "method": "r²SCAN+rVV10 with PAW at 450 eV, in the DFT code. The learned potential PET-MAD searched for the face's reconstruction and the film's placing, and DFT relaxed the lowest that it found, with the ceramic's lower half held and the film's outer layers rigid. There is no dipole correction. Each material's crystal and surface energy, and an insulator's band edges, were calculated once beforehand, and aren't among this design's timed runs.", "check_against_measurements": {"summary": "This method failed its check. On 45 pairs that would react, changes in the work of adhesion were 1.3 J/m² from those of liquid drops, mostly read at second hand, where 0.45 was allowed and predicting none gives 0.94. Under half of the large changes had the right sign. The drops' works were divided by 0.78, for temperature. A real drop lies on the products of its reaction, while this film lies on the unreacted crystal. The angle was not scored, and the height and any barrier are unchecked.", "properties": {}}, "caution": "Some of these results are doubtful; see the notes after them.", "work_of_adhesion_J_per_m2": 2.42, "work_to_part_J_per_m2": 2.74, "work_to_part_before_sides_relax_J_per_m2": 4.67, "work_to_part_by_PET_MAD_J_per_m2": 2.47, "given_back_as_sides_relax_J_per_m2": {"film": 0.07, "ceramic": 1.86}, "contact_angle_degrees": 0, "metal_surface_energy_J_per_m2": 1.21, "ceramic_surface_energy_mean_of_both_faces_J_per_m2": 1.03, "first_layer_above_highest_ceramic_atom_angstrom": 0.86, "first_layer_to_nearest_ceramic_atom": {"Y–O": {"least_angstrom": 2.34, "mean_angstrom": 2.49, "film_atoms": 11, "film_atoms_near_the_least": 9, "near_means_within_angstrom": 0.35}, "Y–Ga": {"least_angstrom": 2.89, "mean_angstrom": 3.3, "film_atoms": 11, "film_atoms_near_the_least": 7, "near_means_within_angstrom": 0.35}, "Y–P": {"least_angstrom": 3.06, "mean_angstrom": 3.42, "film_atoms": 11, "film_atoms_near_the_least": 5, "near_means_within_angstrom": 0.35}}, "in_the_top_angstrom_of_a_cell_of_the_bare_face": "5 O", "area_angstrom2": 134.3, "film_principal_strains": [0.0611, -0.0119], "angle_as_laid_between_film_shortest_in_plane_bond_and_face_shortest_repeat_degrees": 19.7, "k_mesh": [3, 2, 1], "electron_barrier_with_HSE06_edges_eV": 1.17, "ceramic_HSE06_gap_on_its_mesh_eV": 6.73, "barrier_range_over_the_middle_atoms_eV": 1.4, "barrier_definition": "The bulk's HSE06 conduction edge, lined up on the electrostatic potential at the slab's middle atoms, less the slab's r²SCAN+rVV10 Fermi level. The range is the span of those atoms' line-ups. That span is between single sites of a thin, relaxed slab, and isn't the mean's error. In 173 test designs the innermost atoms alone moved the mean by at most about 0.25 eV.", "bulk_HSE06_and_r2SCAN_edges_seconds_on_16_CPUs": 39, "crystals": ["GaPO₄ is indexed in P3121, with a = 4.845 Å, c = 11.027 Å, as DFT relaxed it. It started from the Crystallography Open Database's entry 1518035, which PET-MAD relaxed first."], "structure_relaxed_by_PET_MAD": {"cell_angstrom": [[9.69, 0.0, 0.0], [0.0, 13.857, 0.0], [0.0, 0.0, 30.059]], "elements": ["O", "O", "O", "O", "O", "O", "O", "O", "Ga", "Ga", "P", "P", "O", "O", "O", "O", "Ga", "Ga", "P", "P", "O", "O", "O", "O", "P", "P", "Ga", "Ga", "O", "O", "O", "O", "O", "O", "O", "O", "O", "O", "O", "O", "O", "O", "O", "O", "Ga", "Ga", "P", "P", "O", "O", "O", "O", "Ga", "Ga", "P", "P", "O", "O", "O", "O", "P", "P", "Ga", "Ga", "O", "O", "O", "O", "O", "O", "O", "O", "O", "O", "O", "O", "O", "O", "O", "O", "Ga", "Ga", "P", "P", "O", "O", "O", "O", "Ga", "Ga", "P", "P", "O", "O", "O", "O", "P", "P", "Ga", "Ga", "O", "O", "O", "O", "O", "O", "O", "O", "Y", "Y", "Y", "Y", "Y", "Y", "Y", "Y", "Y", "Y", "Y", "Y", "Y", "Y", "Y", "Y", "Y", "Y", "Y", "Y", "Y", "Y", "Y", "Y", "Y", "Y", "Y", "Y", "Y", "Y", "Y", "Y", "Y", "Y", "Y", "Y", "Y", "Y", "Y", "Y", "Y", "Y", "Y", "Y"], "positions_angstrom": [[3.423, 12.635, 5.5], [8.268, 12.635, 5.5], [2.491, 5.379, 5.709], [7.336, 5.379, 5.709], [3.351, 7.735, 6.13], [8.196, 7.735, 6.13], [0.711, 1.066, 6.092], [5.556, 1.066, 6.092], [3.597, 4.092, 6.609], [8.442, 4.092, 6.609], [2.58, 11.627, 6.325], [7.425, 11.627, 6.325], [2.189, 10.275, 5.687], [7.034, 10.275, 5.687], [2.703, 2.506, 6.592], [7.548, 2.506, 6.592], [4.74, 13.369, 6.599], [9.585, 13.369, 6.599], [2.809, 6.449, 6.788], [7.654, 6.449, 6.788], [3.576, 11.097, 7.419], [8.421, 11.097, 7.419], [0.46, 3.511, 6.568], [5.305, 3.511, 6.568], [1.225, 2.236, 6.932], [6.07, 2.236, 6.932], [3.256, 9.304, 7.031], [8.101, 9.304, 7.031], [1.346, 12.3, 6.93], [6.191, 12.3, 6.93], [3.885, 5.675, 7.597], [8.73, 5.675, 7.597], [1.622, 6.862, 7.692], [6.467, 6.862, 7.692], [3.688, 13.845, 8.04], [8.532, 13.845, 8.04], [1.105, 1.915, 8.437], [5.95, 1.915, 8.437], [3.729, 8.66, 8.71], [8.574, 8.66, 8.71], [0.649, 10.251, 9.437], [5.494, 10.251, 9.437], [3.189, 3.619, 9.442], [8.034, 3.619, 9.442], [1.326, 6.473, 9.5], [6.171, 6.473, 9.5], [3.752, 13.405, 9.506], [8.597, 13.405, 9.506], [3.016, 12.082, 9.761], [7.861, 12.082, 9.761], [0.376, 4.962, 9.894], [5.221, 4.962, 9.894], [2.193, 2.157, 9.899], [7.038, 2.157, 9.899], [4.608, 9.086, 9.899], [9.453, 9.086, 9.899], [0.376, 13.209, 9.904], [5.221, 13.209, 9.904], [2.969, 6.059, 10.22], [7.801, 6.043, 10.278], [3.765, 4.748, 10.322], [8.616, 4.738, 10.352], [1.329, 11.717, 10.291], [6.169, 11.713, 10.259], [3.149, 0.665, 10.38], [8.007, 0.681, 10.364], [0.615, 7.913, 10.408], [5.46, 7.918, 10.416], [3.722, 9.588, 11.06], [8.526, 9.517, 11.064], [1.225, 2.492, 11.447], [5.932, 2.36, 11.409], [3.692, 4.237, 11.766], [8.602, 4.223, 11.79], [1.265, 11.161, 12.126], [6.099, 11.178, 12.101], [3.067, 12.648, 13.026], [7.841, 12.874, 12.658], [0.554, 6.079, 13.65], [5.638, 6.075, 12.64], [3.645, 8.861, 12.674], [8.604, 9.093, 12.786], [1.329, 1.932, 12.855], [6.182, 2.083, 12.879], [0.629, 0.571, 12.979], [5.51, 0.767, 13.385], [2.462, 7.45, 12.63], [7.491, 7.742, 13.374], [4.122, 4.827, 13.455], [-1.04, 4.072, 13.638], [2.129, 11.496, 13.342], [7.027, 11.708, 13.186], [2.824, 1.84, 13.297], [7.711, 1.93, 13.129], [0.484, 8.65, 13.665], [5.051, 8.314, 13.746], [1.358, 7.342, 13.674], [6.097, 7.138, 13.584], [3.702, 0.316, 14.066], [8.608, 0.306, 13.836], [0.689, 2.895, 13.926], [5.68, 3.242, 13.806], [2.982, 10.21, 13.786], [8.029, 10.589, 13.697], [1.268, 11.676, 14.65], [6.301, 12.021, 14.54], [2.026, 7.437, 15.106], [6.166, 6.56, 15.054], [7.574, 7.94, 16.329], [4.07, 6.807, 16.033], [10.223, 5.555, 15.98], [8.554, 11.799, 15.918], [5.065, 10.634, 16.051], [11.204, 9.545, 15.938], [9.451, 15.784, 16.113], [6.0, 14.164, 15.883], [11.962, 13.072, 16.345], [6.643, 18.131, 15.839], [3.225, 16.872, 15.703], [9.081, 9.841, 18.8], [5.465, 8.485, 18.889], [11.612, 7.244, 18.967], [9.843, 13.544, 18.887], [6.365, 12.244, 18.86], [2.878, 11.005, 18.875], [10.849, 17.287, 18.785], [7.23, 16.082, 18.788], [3.774, 14.853, 18.888], [8.141, 5.879, 18.866], [4.597, 18.576, 18.769], [7.624, 8.081, 21.717], [4.101, 6.821, 21.717], [10.267, 5.562, 21.717], [8.505, 11.86, 21.717], [4.982, 10.6, 21.717], [11.148, 9.341, 21.717], [9.386, 15.639, 21.717], [5.862, 14.38, 21.717], [12.029, 13.12, 21.717], [6.743, 18.159, 21.717], [3.22, 16.899, 21.717], [9.092, 9.761, 24.559], [5.569, 8.501, 24.559], [11.735, 7.241, 24.559], [9.973, 13.54, 24.559], [6.45, 12.28, 24.559], [2.926, 11.02, 24.559], [10.854, 17.319, 24.559], [7.33, 16.059, 24.559], [3.807, 14.8, 24.559], [8.211, 5.982, 24.559], [4.688, 18.579, 24.559]]}, "structure_relaxed_by_DFT": {"cell_angstrom": [[9.69, 0.0, 0.0], [0.0, 13.857, 0.0], [0.0, 0.0, 30.059]], "elements": ["O", "O", "O", "O", "O", "O", "O", "O", "Ga", "Ga", "P", "P", "O", "O", "O", "O", "Ga", "Ga", "P", "P", "O", "O", "O", "O", "P", "P", "Ga", "Ga", "O", "O", "O", "O", "O", "O", "O", "O", "O", "O", "O", "O", "O", "O", "O", "O", "Ga", "Ga", "P", "P", "O", "O", "O", "O", "Ga", "Ga", "P", "P", "O", "O", "O", "O", "P", "P", "Ga", "Ga", "O", "O", "O", "O", "O", "O", "O", "O", "O", "O", "O", "O", "O", "O", "O", "O", "Ga", "Ga", "P", "P", "O", "O", "O", "O", "Ga", "Ga", "P", "P", "O", "O", "O", "O", "P", "P", "Ga", "Ga", "O", "O", "O", "O", "O", "O", "O", "O", "Y", "Y", "Y", "Y", "Y", "Y", "Y", "Y", "Y", "Y", "Y", "Y", "Y", "Y", "Y", "Y", "Y", "Y", "Y", "Y", "Y", "Y", "Y", "Y", "Y", "Y", "Y", "Y", "Y", "Y", "Y", "Y", "Y", "Y", "Y", "Y", "Y", "Y", "Y", "Y", "Y", "Y", "Y", "Y"], "positions_angstrom": [[3.423, 12.635, 5.5], [8.268, 12.635, 5.5], [2.491, 5.379, 5.709], [7.336, 5.379, 5.709], [3.351, 7.735, 6.13], [8.196, 7.735, 6.13], [0.711, 1.066, 6.092], [5.556, 1.066, 6.092], [3.597, 4.092, 6.609], [8.442, 4.092, 6.609], [2.58, 11.627, 6.325], [7.425, 11.627, 6.325], [2.189, 10.275, 5.687], [7.034, 10.275, 5.687], [2.703, 2.506, 6.592], [7.548, 2.506, 6.592], [4.74, 13.369, 6.599], [9.585, 13.369, 6.599], [2.809, 6.449, 6.788], [7.654, 6.449, 6.788], [3.576, 11.097, 7.419], [8.421, 11.097, 7.419], [0.46, 3.511, 6.568], [5.305, 3.511, 6.568], [1.225, 2.236, 6.932], [6.07, 2.236, 6.932], [3.256, 9.304, 7.031], [8.101, 9.304, 7.031], [1.346, 12.3, 6.93], [6.191, 12.3, 6.93], [3.885, 5.675, 7.597], [8.73, 5.675, 7.597], [1.622, 6.862, 7.692], [6.467, 6.862, 7.692], [3.688, 13.845, 8.04], [8.532, 13.845, 8.04], [1.105, 1.915, 8.437], [5.95, 1.915, 8.437], [3.729, 8.66, 8.71], [8.574, 8.66, 8.71], [0.649, 10.251, 9.437], [5.494, 10.251, 9.437], [3.189, 3.619, 9.442], [8.034, 3.619, 9.442], [1.326, 6.473, 9.5], [6.171, 6.473, 9.5], [3.752, 13.405, 9.506], [8.597, 13.405, 9.506], [3.016, 12.082, 9.761], [7.861, 12.082, 9.761], [0.376, 4.962, 9.894], [5.221, 4.962, 9.894], [2.193, 2.157, 9.899], [7.038, 2.157, 9.899], [4.608, 9.086, 9.899], [9.453, 9.086, 9.899], [0.376, 13.209, 9.904], [5.221, 13.209, 9.904], [2.976, 6.061, 10.186], [7.812, 6.054, 10.219], [3.764, 4.746, 10.338], [8.613, 4.743, 10.364], [1.328, 11.711, 10.336], [6.169, 11.708, 10.309], [3.153, 0.676, 10.35], [8.015, 0.692, 10.335], [0.638, 7.916, 10.373], [5.486, 7.926, 10.371], [3.705, 9.54, 11.049], [8.54, 9.486, 11.07], [1.228, 2.5, 11.411], [5.932, 2.32, 11.376], [3.678, 4.245, 11.769], [8.575, 4.272, 11.798], [1.254, 11.095, 12.101], [6.109, 11.154, 12.096], [3.074, 12.624, 12.831], [7.836, 12.875, 12.606], [0.583, 6.09, 13.707], [5.633, 6.126, 12.563], [3.667, 8.86, 12.702], [8.653, 9.103, 12.825], [1.332, 1.888, 12.811], [6.21, 2.137, 12.872], [0.63, 0.53, 12.849], [5.54, 0.866, 13.451], [2.517, 7.428, 12.704], [7.569, 7.693, 13.295], [4.22, 4.848, 13.446], [-1.045, 3.937, 13.639], [2.161, 11.506, 13.281], [7.048, 11.714, 13.177], [2.81, 1.796, 13.271], [7.745, 1.991, 13.09], [0.543, 8.664, 13.658], [5.188, 8.42, 13.623], [1.398, 7.343, 13.749], [6.137, 7.166, 13.515], [3.688, 0.23, 14.026], [8.656, 0.287, 13.813], [0.66, 2.833, 13.86], [5.735, 3.367, 13.691], [3.019, 10.237, 13.756], [8.048, 10.603, 13.679], [1.325, 11.741, 14.565], [6.315, 12.048, 14.496], [2.039, 7.476, 15.174], [6.172, 6.589, 14.965], [7.541, 7.972, 16.269], [4.075, 6.751, 16.063], [10.122, 5.501, 15.989], [8.463, 11.9, 16.015], [5.017, 10.748, 16.035], [11.2, 9.662, 15.895], [9.387, 15.725, 16.181], [5.884, 14.19, 15.898], [11.953, 13.121, 16.348], [6.642, 18.174, 15.902], [3.09, 16.879, 15.756], [8.995, 9.828, 18.745], [5.354, 8.479, 18.813], [11.522, 7.268, 18.921], [9.767, 13.512, 18.9], [6.298, 12.297, 18.835], [2.78, 10.969, 18.846], [10.768, 17.358, 18.766], [7.158, 16.067, 18.784], [3.689, 14.897, 18.828], [8.017, 5.885, 18.833], [4.499, 18.574, 18.729], [7.579, 8.095, 21.652], [4.056, 6.835, 21.652], [10.222, 5.576, 21.652], [8.46, 11.874, 21.652], [4.937, 10.614, 21.652], [11.103, 9.355, 21.652], [9.341, 15.653, 21.652], [5.818, 14.393, 21.652], [11.984, 13.134, 21.652], [6.698, 18.173, 21.652], [3.175, 16.913, 21.652], [9.048, 9.774, 24.494], [5.524, 8.515, 24.494], [11.69, 7.255, 24.494], [9.928, 13.554, 24.494], [6.405, 12.294, 24.494], [2.881, 11.034, 24.494], [10.809, 17.333, 24.494], [7.286, 16.073, 24.494], [3.762, 14.813, 24.494], [8.167, 5.995, 24.494], [4.643, 18.592, 24.494]]}, "work_of_adhesion_is_capped": "The calculated work to part is larger than the metal's own work of cohesion, so the work of adhesion is the latter. The work to part is the interface's, and a margin of under about 0.1 J/m² doesn't settle which would break first.", "notes_on_the_results": {"warnings": ["The ceramic's top, from which the height is taken, is at its highest O, and 0.82 Å above the bare face's. Of the atoms in its outer 1 Å, 9 of 14 O have risen by 0.19 to 1.66 Å, 4 of 4 Ga have risen by 0.46 to 0.88 Å, 2 of 2 P have risen by 0.20 to 0.44 Å and 2 of 14 O have sunk by 0.18 to 0.77 Å. The rest have kept their heights within 0.1 Å.", "Relaxed from where they part, the two sides would give 2.85 J/m². The work to part is less, since a side lies lower when it's relaxed as it was first made.", "The ceramic itself would cleave for less than the work of adhesion, at 2.06 J/m².", "In every placing that PET-MAD tried, some atom left its layer, so this interface is not abrupt.", "By PET-MAD's energies of known phases, these two would react, by 1.67 eV an atom. This is their contact before any new phase has grown."]}, "run_times": ["search of a film's placings with PET-MAD (152 atoms): 406 s on 16 vCPUs (AMD EPYC).", "r²SCAN+rVV10 relaxation of a slab, 7 runs (44 to 152 atoms): 28 to 2,377 s each on 16 vCPUs (AMD EPYC, Intel Xeon).", "r²SCAN+rVV10 levels of a slab (152 atoms): 123 s on 16 vCPUs (Intel Xeon)."]}